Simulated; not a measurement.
{"material": "amorphous Nb₀.₉Si₀.₁O₂.₄₅ on GaN", "family": "amorphous insulators on GaN and silicon carbide", "design": {"channel": "GaN", "host": "Nb", "guest": "Si", "share": 0.1, "nitrogen": 0}, "what": "one cell of amorphous Nb₀.₉Si₀.₁O₂.₄₅", "formula": "Nb26O71Si3", "method": "Quenched from the melt with the learned potential PET-MAD, which also gave the vibrations, and relaxed with its cell in r²SCAN (our DFT code). The gap with vibrations is from one snapshot, so its difference from the gap at rest is noisy. A gap is at Γ. It passes over one filled level for every 20 anions, and up to as many empty ones that are spread over fewer than ten atoms. Our DFT code is version 0.2.0, and VASP is version 6.6.1, in our patched build r10. PET-MAD gives forces in two ways, as the gradient of its energy and by a quicker direct prediction, which needn't agree with it. This cell was quenched with the gradient, and the glasses in the method's own check against measurements with the direct forces. The optical permittivity is from r²SCAN in VASP.", "check_against_measurements": {"summary": "Barriers for holes were compared with 18 photoemission values from three groups, mostly of simple oxides on GaN. A change of insulator within one group's values was 0.63 eV off, against 1.03 eV for predicting no change, but among the metal oxides alone it was hardly better than predicting no change. Barriers for electrons failed the same check (1.6 eV off, no better than no change), and oxynitrides, the interface's own dipole and the other properties are unchecked.", "properties": {"barrier for holes": {"bar": "missed, with an error in a change of 0.63 eV, where 0.5 was allowed and predicting no change gives 1.03", "least_change_taken_as_resolved": "0.65 eV"}}, "failed": {"barrier for electrons": "an error in a change of 1.63 eV, against a bar of 0.50 and 1.60 for predicting no change"}}, "known_limit": "Against 12 measured cases on GaN and SiC, ten of this method's conduction edges were within about 0.8 eV, as often high as low. MgO's was about 3 eV too low, and that of an oxide of Al and Ti 1.5 eV too high. So a change in the barrier for electrons between insulators was no better than predicting none.", "caveats": ["By our own rule, a cell is partly crystallised if its cations' strongest Bragg peak is over half a perfect crystal's. Glassy ones have 0.15 to 0.4 of it, and some lie between.", "The hybrid's gaps of these glasses can miss those of real films by about 2 eV either way. Silica's is 9.9 eV against a measured 8.9 (Afanas'ev and Stesmans, 2000), and MgO's barriers on GaN are 2.3 eV for holes and 0.1 for electrons, against a measured 1.2 and 2.8 (Supardan and colleagues, 2019)."], "quench_ps": 13.8, "partly_crystallised": false, "density_g_cm3": 3.674, "optical_permittivity_zz": 3.94, "gap_ev": {"r2scan": 3.371, "hse06": 4.375, "dielectric_dependent_pbe0": 5.17, "dielectric_dependent_pbe0_with_vibrations": 5.094}, "cations": {"Nb": {"anions_around": 5.385, "median_bond_angstrom": 1.945}, "Si": {"anions_around": 4.0, "median_bond_angstrom": 1.613}}, "largest_force_left_ev_angstrom": 0.031, "structure_from_learned_potential": {"lattice_angstrom": [[11.969, 0.0, 0.0], [0.0, 11.969, 0.0], [0.0, 0.0, 11.969]], "sites_fractional": [["O", 0.7461, 0.9067, 0.2502], ["Nb", 0.1694, 0.8025, 0.8646], ["Nb", 0.5505, 0.6837, 0.8343], ["Nb", 0.8028, 0.3613, 0.0832], ["O", 0.8934, 0.5024, 0.0811], ["O", 0.4137, 0.5291, 0.2188], ["O", 0.7912, 0.7969, 0.4972], ["Nb", 0.8762, 0.9697, 0.307], ["Nb", 0.9339, 0.0017, 0.8135], ["O", 0.3674, 0.2343, 0.9149], ["O", 0.4363, 0.1863, 0.4451], ["O", 0.126, 0.6855, 0.9668], ["Nb", 0.3667, 0.9464, 0.6853], ["Nb", 0.4058, 0.2317, 0.0794], ["O", 0.8867, 0.2539, 0.5473], ["O", 0.7366, 0.1963, 0.707], ["O", 0.2074, 0.2286, 0.4718], ["O", 0.4547, 0.1138, 0.6664], ["Nb", 0.979, 0.5989, 0.7337], ["O", 0.2553, 0.4034, 0.3536], ["Nb", 0.5358, 0.5069, 0.0914], ["Nb", 0.7691, 0.8288, 0.6564], ["O", 0.8627, 0.0352, 0.4444], ["O", 0.6735, 0.1643, 0.4791], ["O", 0.9885, 0.8615, 0.3014], ["O", 0.9603, 0.2954, 0.0733], ["O", 0.8453, 0.4422, 0.6933], ["O", 0.2856, 0.8259, 0.7637], ["O", 0.0811, 0.9259, 0.8442], ["Nb", 0.7333, 0.1697, 0.8712], ["O", 0.4449, 0.927, 0.3493], ["O", 0.9079, 0.0845, 0.2086], ["Si", 0.6575, 0.647, 0.3128], ["O", 0.6559, 0.7562, 0.7278], ["O", 0.7819, 0.1895, 0.0318], ["O", 0.1963, 0.6134, 0.3216], ["O", 0.4876, 0.891, 0.6323], ["Nb", 0.5812, 0.9145, 0.2558], ["O", 0.0873, 0.7066, 0.7516], ["O", 0.4404, 0.6425, 0.7554], ["O", 0.4124, 0.0734, 0.06], ["O", 0.6629, 0.4307, 0.0457], ["Nb", 0.9328, 0.3983, 0.5618], ["O", 0.3809, 0.6848, 0.41], ["O", 0.0336, 0.6686, 0.1653], ["O", 0.606, 0.0684, 0.2913], ["Nb", 0.0908, 0.7265, 0.2966], ["O", 0.6048, 0.3582, 0.3878], ["O", 0.096, 0.141, 0.0753], ["Nb", 0.8603, 0.6584, 0.4609], ["O", 0.8799, 0.8495, 0.7616], ["O", 0.7795, 0.3368, 0.2215], ["O", 0.4956, 0.2396, 0.2131], ["O", 0.7265, 0.9746, 0.6223], ["O", 0.7938, 0.664, 0.3185], ["O", 0.0609, 0.3912, 0.4653], ["O", 0.3374, 0.288, 0.6841], ["O", 0.1211, 0.4457, 0.0686], ["O", 0.5174, 0.6115, 0.9834], ["Nb", 0.5608, 0.2072, 0.3592], ["O", 0.5456, 0.3435, 0.7736], ["O", 0.2799, 0.8609, 0.9846], ["O", 0.9281, 0.0592, 0.6746], ["O", 0.8531, 0.4966, 0.4723], ["O", 0.626, 0.578, 0.2044], ["Nb", 0.1081, 0.2886, 0.1303], ["Nb", 0.0296, 0.5672, 0.0358], ["Nb", 0.9377, 0.1114, 0.0478], ["O", 0.6353, 0.5794, 0.4293], ["O", 0.9315, 0.9702, 0.0012], ["Nb", 0.786, 0.12, 0.5739], ["O", 0.0891, 0.2807, 0.2836], ["O", 0.5104, 0.8244, 0.9059], ["Nb", 0.3266, 0.1861, 0.5716], ["O", 0.5225, 0.8974, 0.118], ["Nb", 0.457, 0.2191, 0.7911], ["O", 0.9645, 0.561, 0.8842], ["O", 0.0089, 0.6809, 0.4298], ["Nb", 0.6914, 0.4196, 0.7494], ["O", 0.0469, 0.4875, 0.6548], ["O", 0.6623, 0.5521, 0.8145], ["Nb", 0.3355, 0.8319, 0.4055], ["O", 0.3952, 0.0074, 0.8421], ["O", 0.2879, 0.8713, 0.541], ["O", 0.7723, 0.0201, 0.8498], ["O", 0.2684, 0.2672, 0.1346], ["O", 0.2564, 0.0614, 0.6239], ["O", 0.4495, 0.3839, 0.0468], ["Si", 0.1539, 0.3257, 0.3966], ["O", 0.633, 0.4374, 0.5948], ["O", 0.757, 0.3365, 0.8718], ["O", 0.8679, 0.6647, 0.6359], ["Nb", 0.3433, 0.5354, 0.3508], ["Si", 0.5806, 0.4618, 0.4737], ["Nb", 0.4167, 0.9315, 0.9776], ["O", 0.4446, 0.4781, 0.4622], ["O", 0.9385, 0.1496, 0.8837], ["O", 0.5807, 0.1565, 0.8869], ["O", 0.2116, 0.833, 0.306], ["O", 0.593, 0.7645, 0.3145]]}, "structure_after_r2scan": {"lattice_angstrom": [[12.171, -0.133, -0.154], [-0.133, 11.661, 0.057], [-0.154, 0.057, 11.583]], "sites_fractional": [["O", 0.7402, 0.9141, 0.2439], ["Nb", 0.186, 0.8068, 0.8741], ["Nb", 0.5555, 0.6869, 0.8317], ["Nb", 0.7897, 0.3447, 0.0725], ["O", 0.8835, 0.4819, 0.0658], ["O", 0.3907, 0.5075, 0.2015], ["O", 0.8106, 0.8103, 0.4824], ["Nb", 0.8655, 0.9529, 0.327], ["Nb", 0.9446, 0.9963, 0.8305], ["O", 0.3565, 0.2339, 0.9031], ["O", 0.4685, 0.2163, 0.4205], ["O", 0.1319, 0.6775, 0.9652], ["Nb", 0.3785, 0.9233, 0.6572], ["Nb", 0.3949, 0.2477, 0.0701], ["O", 0.9001, 0.247, 0.5755], ["O", 0.7307, 0.1901, 0.7215], ["O", 0.223, 0.2154, 0.4626], ["O", 0.4591, 0.0856, 0.6419], ["Nb", 0.9662, 0.652, 0.742], ["O", 0.2591, 0.4258, 0.3999], ["Nb", 0.5293, 0.5117, 0.0961], ["Nb", 0.7739, 0.83, 0.6482], ["O", 0.8625, 0.037, 0.4607], ["O", 0.6938, 0.1896, 0.4693], ["O", 0.975, 0.8477, 0.3125], ["O", 0.9436, 0.285, 0.1077], ["O", 0.8218, 0.4154, 0.7042], ["O", 0.2928, 0.8222, 0.7664], ["O", 0.0935, 0.9292, 0.8566], ["Nb", 0.7117, 0.1393, 0.8785], ["O", 0.4368, 0.9431, 0.3238], ["O", 0.9194, 0.0709, 0.2329], ["Si", 0.6495, 0.669, 0.3255], ["O", 0.667, 0.7483, 0.722], ["O", 0.7832, 0.1571, 0.0385], ["O", 0.1912, 0.6153, 0.3054], ["O", 0.4997, 0.8602, 0.6336], ["Nb", 0.5757, 0.9318, 0.25], ["O", 0.0947, 0.7302, 0.7413], ["O", 0.4478, 0.6336, 0.7528], ["O", 0.4068, 0.0864, 0.0624], ["O", 0.6665, 0.4456, 0.0792], ["Nb", 0.9366, 0.4013, 0.5858], ["O", 0.3766, 0.7139, 0.3472], ["O", 0.0108, 0.6684, 0.1627], ["O", 0.6122, 0.0848, 0.2836], ["Nb", 0.0822, 0.7223, 0.2995], ["O", 0.617, 0.3933, 0.3886], ["O", 0.0928, 0.142, 0.0942], ["Nb", 0.854, 0.6499, 0.4514], ["O", 0.8927, 0.8246, 0.7576], ["O", 0.7359, 0.2877, 0.2202], ["O", 0.5056, 0.2706, 0.1949], ["O", 0.7195, 0.9743, 0.6218], ["O", 0.7834, 0.6685, 0.3048], ["O", 0.0737, 0.377, 0.5103], ["O", 0.3562, 0.2628, 0.6566], ["O", 0.1002, 0.444, 0.0571], ["O", 0.5258, 0.6298, 0.9934], ["Nb", 0.6149, 0.2468, 0.3157], ["O", 0.5535, 0.3003, 0.7864], ["O", 0.2991, 0.8672, 0.991], ["O", 0.9227, 0.0459, 0.6859], ["O", 0.8599, 0.4829, 0.4724], ["O", 0.585, 0.5928, 0.2336], ["Nb", 0.1018, 0.2953, 0.1399], ["Nb", 0.0144, 0.5738, 0.032], ["Nb", 0.9363, 0.0978, 0.0701], ["O", 0.6581, 0.6061, 0.4559], ["O", 0.9316, 0.9537, 0.0161], ["Nb", 0.7877, 0.1265, 0.5758], ["O", 0.0972, 0.3096, 0.2986], ["O", 0.51, 0.8377, 0.8847], ["Nb", 0.3666, 0.1689, 0.519], ["O", 0.5344, 0.9096, 0.0996], ["Nb", 0.4387, 0.1914, 0.7787], ["O", 0.9312, 0.6133, 0.8924], ["O", 0.0054, 0.6605, 0.431], ["Nb", 0.6785, 0.4066, 0.7588], ["O", 0.0148, 0.5117, 0.6865], ["O", 0.6543, 0.5401, 0.8301], ["Nb", 0.3241, 0.8549, 0.3971], ["O", 0.3787, 0.0213, 0.8212], ["O", 0.3014, 0.8072, 0.5454], ["O", 0.7779, 0.002, 0.8579], ["O", 0.2625, 0.2863, 0.1312], ["O", 0.3215, 0.0077, 0.5056], ["O", 0.4538, 0.3939, 0.0144], ["Si", 0.1632, 0.3319, 0.4231], ["O", 0.6119, 0.4445, 0.6111], ["O", 0.7433, 0.319, 0.9109], ["O", 0.848, 0.6581, 0.6223], ["Nb", 0.3444, 0.5509, 0.3405], ["Si", 0.5838, 0.4873, 0.4821], ["Nb", 0.4291, 0.9488, 0.965], ["O", 0.4577, 0.521, 0.4544], ["O", 0.9602, 0.1395, 0.8989], ["O", 0.5657, 0.1009, 0.8948], ["O", 0.1902, 0.8449, 0.3116], ["O", 0.5957, 0.7912, 0.3391]]}, "run_times": ["r²SCAN and HSE06 on the channel's crystal in our DFT code (4 atoms): 11 s on 16 vCPUs (Intel Xeon).", "melt and quench of the insulator on the channel with PET-MAD, 10 runs (284 atoms): 726 to 4,429 s each on 16 vCPUs (AMD EPYC, Intel Xeon).", "r²SCAN relaxation of the stack in our DFT code, 10 runs (374 atoms): 495 to 721 s each on 16 vCPUs (AMD EPYC).", "melt, quench and vibrations of the glass with PET-MAD, on its energy's gradient, 6 runs (100 atoms): 3,051 to 4,441 s each on 4 vCPUs (AMD EPYC).", "r²SCAN relaxation of the glass in our DFT code, 6 runs (100 atoms): 142 to 610 s each on 16 vCPUs (AMD EPYC, Intel Xeon).", "levels of the glass in our DFT code, once with HSE06 and twice with dielectric-dependent PBE0, 6 runs (100 atoms): 265 to 625 s each on 16 vCPUs (AMD EPYC, Intel Xeon)."]}